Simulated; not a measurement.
{"material": "amorphous SiO₂/largely crystalline HfO₂ with an oxide layer of 50% Al and 50% Bi", "family": "dipole layers between amorphous silica and largely crystalline hafnia", "design": {"dopant": "Bi", "codopant": "Al", "share": 50}, "added_cations_1e14_per_cm2": {"Al": 3.63, "Bi": 3.63}, "method": "Learned potentials made this structure. NEP89 quenched the two films, and PET-MAD relaxed them, and then, with every mass set to 25 u, melted the middle of the stack at 5000 K, held it at 3200 K for 4.5 ps, cooled it to 1400 K in 9 ps and then to 100 K, and relaxed it. r²SCAN at 500 eV (PAW, Γ point, dipole correction) then relaxed it for up to 12 steps, towards 0.12 eV/Å. Atoms tagged 0 stayed where the potentials put them, and those tagged 2 moved as one body. The undoped stacks' and crystalline oxides' values were calculated beforehand in the DFT code, with the same PAW files. A threshold shift is the vacuum step of a blank, which is the same stack with a layer of HfO₂, less this stack's.", "check_against_measurements": "This method missed its check: for six elements, differences between mean shifts were 0.32 V off, where 0.25 was allowed and predicting no change gives 0.44. That supports a large change's direction, and not its size. The other quantities are unchecked. Measured with Al alone, in other stacks: +40 mV for each 10¹⁴/cm² (Suarez-Segovia et al., IEEE Electron Device Letters), and +0.12 V for 0.56 nm of its oxide (Zheng et al., IEEE Transactions on Electron Devices, 2022). No measured shift was compared for Bi.", "limits": "There is no silicon channel, gate metal or fixed charge, and the layer was put at the interface by hand. The potentials have no explicit long-range electrostatics. PET-MAD's energies favour large dipoles more than r²SCAN's do, so it probably exaggerates differences between layers. The slab's free faces can set its gap. The melt's height is fixed by an assumed volume for each oxide, which the added thickness mostly repeats.", "note": "This is one small glass. Its step scatters from glass to glass by 0.6 to 1.2 V, depending on the layer, so only the mean of many is a prediction. A state's shares are as the DFT code divides it among the atoms, and another division would give other shares.", "zero_of_the_shifts": "The blank only adds HfO₂ to HfO₂, which should shift nothing, yet its vacuum step lies 0.26 ± 0.05 V from that of the stack with no layer, for an unknown cause. So the zero of these shifts is unsure by about that much, and those from the blank were mostly more negative than the measured ones.", "threshold_shift_of_all_cells_V": {"mean": -0.333, "standard_error": 0.073, "cells": 126, "mean_from_the_stack_with_no_layer": -0.07}, "r2SCAN": {"vacuum_step_hafnia_less_silica_eV": -2.775, "slab_gap_eV": 3.167, "highest_filled_state_shares": {"Si": 0.04, "O": 0.95, "Hf": 0.0, "Bi": 0.0, "Al": 0.01}, "lowest_empty_state_shares": {"Si": 0.01, "O": 0.45, "Hf": 0.07, "Bi": 0.47, "Al": 0.0}, "threshold_shift_V": 1.249, "largest_force_left_eV_per_angstrom": 0.092, "dopants": {"Al": {"effective_coordination_number": 4.16, "oxygen_bond_angstrom": 1.792, "share_of_its_oxygens_on_Si": 0.47, "share_of_its_oxygens_on_Hf": 0.53}, "Bi": {"effective_coordination_number": 2.94, "oxygen_bond_angstrom": 2.152, "share_of_its_oxygens_on_Si": 0.46, "share_of_its_oxygens_on_Hf": 0.69}}, "Si_O_Si_bridges": 42, "oxygens_on_one_Si": 12, "O_O_bonds": 0}, "structure_from_the_learned_potentials": {"cell_angstrom": [10.5, 10.5, 29.0], "elements": "Si Si O O Si O Si O Si Si O O O O O O Si O O Si O O Si O O O O O Si O O O O Si O O Si Si O O Si O Si Si O O Si Si O O O O O O Si O O O O O O O Si O O Si O Si Si O O Si O O O Hf Hf O Hf Hf O Hf Hf O O O O O O Hf O O O O O O O O O Hf Hf O O O Hf Hf O O O Hf O O O O Hf O Hf O O Hf Hf O Hf Hf Hf Hf O O O O O Hf O Hf O O O O O Hf O O O Hf O O Bi Al Bi O Bi Al O O O Bi O O Al Al O O O O", "tags": "10101111000111100010000110110000000110011110001110101001110001100001000111221222111212212211122122212112111212222121112212112121112222112121112211111111111111111111", "positions_angstrom": [[10.319, 3.654, 11.793], [3.743, 7.962, 6.151], [8.389, 7.248, 12.548], [6.683, 7.696, 8.046], [9.704, 6.623, 11.913], [1.326, 7.952, 9.415], [8.131, 1.585, 12.662], [2.686, 5.601, 9.189], [7.82, 4.75, 7.204], [2.595, 2.684, 7.48], [5.491, 1.182, 6.317], [6.505, 0.394, 15.921], [3.34, 8.801, 11.807], [6.677, 1.698, 12.013], [5.561, 9.809, 10.564], [7.615, 5.301, 8.722], [2.109, 6.927, 8.46], [10.08, 1.79, 8.316], [6.331, 6.837, 10.429], [6.416, 6.373, 8.93], [4.412, 10.348, 8.279], [3.906, 3.559, 7.799], [4.159, 0.345, 6.743], [5.783, 8.312, 12.76], [4.688, 0.306, 12.905], [9.396, 4.462, 7.04], [6.004, 5.332, 12.564], [4.427, 1.529, 10.568], [6.806, 7.455, 6.434], [1.114, 6.364, 7.328], [6.284, 1.548, 8.813], [2.072, 2.208, 8.916], [2.573, 7.153, 5.298], [4.028, 4.717, 8.92], [5.128, 5.672, 8.267], [9.072, 2.702, 12.067], [10.205, 8.089, 9.513], [6.64, 1.864, 7.248], [7.368, 5.939, 6.178], [3.386, 5.471, 12.343], [7.102, 1.884, 15.583], [9.69, 5.059, 12.254], [10.306, 10.337, 11.606], [9.496, 8.738, 6.506], [3.752, 9.564, 5.85], [1.523, 3.654, 6.807], [5.045, 1.678, 12.066], [0.583, 2.113, 9.55], [4.614, 4.285, 10.372], [0.493, 5.216, 5.111], [4.596, 9.106, 16.489], [6.892, 3.44, 6.971], [0.744, 7.003, 12.537], [9.544, 8.254, 8.067], [1.056, 6.641, 5.736], [9.718, 6.77, 10.296], [1.109, 3.465, 12.75], [4.551, 3.086, 12.694], [3.296, 7.754, 7.715], [2.926, 1.389, 6.589], [8.011, 1.134, 6.85], [0.799, 9.696, 12.677], [4.712, 4.59, 11.983], [10.473, 7.84, 5.553], [5.292, 7.533, 5.818], [9.605, 1.288, 6.822], [10.063, 10.273, 6.441], [5.199, 0.523, 9.537], [0.107, 3.94, 6.103], [7.954, 8.522, 5.964], [10.096, 2.412, 5.714], [4.839, 9.344, 12.0], [5.6, 2.3, 20.253], [0.049, 9.191, 20.202], [1.783, 4.066, 22.072], [8.503, 0.565, 23.454], [7.001, 6.237, 18.441], [4.501, 7.57, 21.879], [3.256, 0.567, 23.464], [5.917, 2.316, 22.354], [3.093, 5.787, 19.95], [3.323, 7.448, 16.1], [1.537, 2.197, 18.444], [9.754, 4.069, 21.868], [0.347, 2.364, 20.122], [9.752, 0.568, 21.872], [4.552, 2.32, 23.83], [5.594, 9.367, 19.986], [4.502, 0.571, 21.876], [0.67, 5.817, 22.354], [2.514, 4.013, 18.274], [10.342, 4.392, 18.12], [8.381, 2.362, 20.053], [9.751, 7.568, 21.869], [1.782, 7.569, 22.074], [2.552, 7.767, 14.33], [9.8, 2.32, 23.828], [7.36, 9.318, 23.878], [7.36, 5.813, 23.883], [6.861, 2.341, 18.676], [5.917, 9.317, 22.356], [5.277, 0.851, 18.077], [5.23, 3.762, 18.037], [2.109, 2.317, 23.889], [1.509, 9.35, 18.541], [9.428, 0.641, 19.807], [3.074, 2.273, 19.974], [2.11, 9.318, 23.888], [0.219, 0.47, 18.338], [3.254, 7.567, 23.466], [7.032, 0.567, 22.062], [4.502, 4.074, 21.878], [1.782, 0.567, 22.076], [1.377, 6.208, 16.402], [0.669, 2.317, 22.358], [7.735, 0.282, 18.778], [6.38, 9.368, 17.961], [5.639, 5.838, 20.155], [9.801, 9.313, 23.828], [8.506, 7.563, 23.455], [9.281, 4.268, 19.844], [7.359, 2.314, 23.877], [4.133, 0.56, 19.774], [4.192, 7.52, 19.787], [0.668, 9.316, 22.357], [1.581, 5.769, 18.484], [7.032, 4.067, 22.064], [2.981, 9.324, 19.995], [5.846, 2.924, 15.578], [0.125, 7.569, 18.329], [7.029, 7.565, 22.07], [3.254, 4.067, 23.465], [9.801, 5.814, 23.825], [8.505, 4.064, 23.453], [0.448, 5.867, 20.237], [2.755, 7.522, 18.201], [4.552, 5.818, 23.84], [0.869, 2.436, 16.532], [2.109, 5.818, 23.885], [4.144, 4.032, 19.711], [2.738, 0.545, 18.099], [7.596, 4.238, 18.81], [4.554, 9.32, 23.834], [5.915, 5.815, 22.361], [8.917, 0.215, 12.378], [9.834, 9.34, 10.426], [9.817, 3.644, 16.153], [9.882, 7.421, 20.011], [1.866, 5.253, 13.63], [8.037, 1.882, 14.279], [10.427, 7.743, 16.179], [5.483, 4.526, 16.372], [0.199, 3.544, 10.22], [8.551, 6.27, 19.815], [6.913, 5.495, 16.631], [4.326, 0.618, 16.043], [8.113, 2.355, 16.82], [4.184, 5.68, 15.972], [6.671, 6.934, 12.126], [1.962, 8.41, 12.762], [1.499, 9.034, 16.514], [0.506, 1.059, 10.774], [7.842, 8.08, 17.876], [5.391, 7.504, 18.203]]}, "structure_after_r2SCAN": {"cell_angstrom": [10.5, 10.5, 29.0], "elements": "Si Si O O Si O Si O Si Si O O O O O O Si O O Si O O Si O O O O O Si O O O O Si O O Si Si O O Si O Si Si O O Si Si O O O O O O Si O O O O O O O Si O O Si O Si Si O O Si O O O Hf Hf O Hf Hf O Hf Hf O O O O O O Hf O O O O O O O O O Hf Hf O O O Hf Hf O O O Hf O O O O Hf O Hf O O Hf Hf O Hf Hf Hf Hf O O O O O Hf O Hf O O O O O Hf O O O Hf O O Bi Al Bi O Bi Al O O O Bi O O Al Al O O O O", "tags": "10101111000111100010000110110000000110011110001110101001110001100001000111221222111212212211122122212112111212222121112212112121112222112121112211111111111111111111", "positions_angstrom": [[10.208, 3.672, 11.708], [3.743, 7.962, 6.151], [8.194, 7.163, 12.65], [6.683, 7.696, 8.046], [9.525, 6.677, 11.914], [1.277, 7.875, 9.469], [7.992, 1.707, 12.444], [2.694, 5.604, 9.19], [7.82, 4.75, 7.204], [2.595, 2.684, 7.48], [5.491, 1.182, 6.317], [6.138, 0.547, 15.479], [3.212, 8.858, 11.609], [6.498, 1.688, 11.892], [5.543, 9.849, 10.577], [7.615, 5.301, 8.722], [2.109, 6.927, 8.46], [10.08, 1.79, 8.316], [6.284, 6.798, 10.446], [6.416, 6.373, 8.93], [4.412, 10.348, 8.279], [3.906, 3.559, 7.799], [4.159, 0.345, 6.743], [5.596, 8.304, 12.74], [4.511, 0.323, 12.852], [9.396, 4.462, 7.04], [5.753, 5.338, 12.641], [4.288, 1.501, 10.476], [6.806, 7.455, 6.434], [1.114, 6.364, 7.328], [6.284, 1.548, 8.813], [2.072, 2.208, 8.916], [2.573, 7.153, 5.298], [4.028, 4.717, 8.92], [5.128, 5.672, 8.267], [8.817, 2.85, 11.725], [10.165, 8.118, 9.522], [6.64, 1.864, 7.248], [7.368, 5.939, 6.178], [3.138, 5.385, 12.186], [6.78, 2.03, 15.246], [9.68, 5.11, 12.228], [10.254, 10.46, 11.557], [9.496, 8.738, 6.506], [3.752, 9.564, 5.85], [1.523, 3.654, 6.807], [4.875, 1.686, 11.964], [0.578, 2.194, 9.519], [4.605, 4.245, 10.36], [0.493, 5.216, 5.111], [4.186, 9.336, 15.988], [6.892, 3.44, 6.971], [0.503, 7.175, 12.533], [9.544, 8.254, 8.067], [1.056, 6.641, 5.736], [9.506, 6.885, 10.317], [0.842, 3.361, 12.817], [4.348, 3.052, 12.637], [3.296, 7.754, 7.715], [2.926, 1.389, 6.589], [8.011, 1.134, 6.85], [0.744, 9.852, 12.645], [4.524, 4.574, 11.952], [10.473, 7.84, 5.553], [5.292, 7.533, 5.818], [9.605, 1.288, 6.822], [10.063, 10.273, 6.441], [5.186, 0.536, 9.51], [0.107, 3.94, 6.103], [7.954, 8.522, 5.964], [10.096, 2.412, 5.714], [4.709, 9.335, 11.914], [4.928, 2.503, 19.759], [-0.628, 9.398, 19.682], [1.089, 4.276, 21.566], [7.808, 0.775, 22.948], [6.341, 6.404, 17.984], [3.807, 7.781, 21.372], [2.562, 0.777, 22.957], [5.223, 2.526, 21.847], [2.425, 5.998, 19.471], [3.056, 7.557, 15.838], [0.914, 2.392, 17.934], [9.059, 4.279, 21.362], [-0.314, 2.587, 19.609], [9.058, 0.778, 21.366], [3.858, 2.53, 23.324], [4.926, 9.527, 19.463], [3.808, 0.781, 21.37], [-0.025, 6.027, 21.848], [1.886, 4.23, 17.793], [9.717, 4.612, 17.62], [7.718, 2.558, 19.594], [9.057, 7.778, 21.363], [1.088, 7.779, 21.568], [2.45, 7.878, 14.068], [9.106, 2.53, 23.322], [6.666, 9.528, 23.372], [6.665, 6.023, 23.377], [6.214, 2.538, 18.215], [5.223, 9.527, 21.85], [4.672, 1.059, 17.56], [4.615, 3.97, 17.552], [1.415, 2.527, 23.383], [0.852, 9.564, 18.007], [8.789, 0.861, 19.297], [2.418, 2.475, 19.475], [1.416, 9.528, 23.382], [-0.424, 0.696, 17.822], [2.56, 7.777, 22.959], [6.337, 0.777, 21.556], [3.808, 4.284, 21.372], [1.088, 0.777, 21.569], [0.817, 6.368, 15.912], [-0.025, 2.527, 21.851], [7.093, 0.475, 18.32], [5.777, 9.574, 17.504], [4.971, 6.06, 19.668], [9.107, 9.523, 23.322], [7.812, 7.774, 22.949], [8.643, 4.45, 19.334], [6.664, 2.525, 23.371], [3.474, 0.768, 19.23], [3.518, 7.724, 19.29], [-0.026, 9.526, 21.851], [0.908, 5.974, 17.998], [6.338, 4.277, 21.557], [2.322, 9.522, 19.492], [5.487, 3.025, 15.212], [-0.513, 7.759, 17.79], [6.334, 7.775, 21.564], [2.56, 4.277, 22.958], [9.106, 6.024, 23.319], [7.811, 4.274, 22.947], [-0.218, 6.094, 19.744], [2.11, 7.727, 17.727], [3.857, 6.028, 23.334], [0.34, 2.689, 16.021], [1.414, 6.028, 23.378], [3.475, 4.238, 19.202], [2.096, 0.744, 17.623], [6.94, 4.43, 18.353], [3.859, 9.53, 23.328], [5.22, 6.025, 21.855], [8.846, 0.354, 12.303], [9.855, 9.429, 10.386], [9.281, 3.872, 15.613], [9.192, 7.631, 19.462], [1.681, 5.249, 13.575], [7.863, 2.11, 14.047], [9.932, 7.928, 15.563], [5.003, 4.643, 15.891], [0.226, 3.647, 10.168], [7.891, 6.438, 19.351], [6.362, 5.695, 16.155], [3.957, 0.797, 15.346], [7.692, 2.539, 16.516], [3.63, 5.679, 15.482], [6.482, 6.898, 12.156], [1.807, 8.487, 12.56], [0.915, 9.259, 16.007], [0.451, 1.198, 10.783], [7.192, 8.256, 17.559], [4.659, 7.606, 17.611]]}, "run_times": ["melt and quench of 2 cells with the learned potential PET-MAD, 64 runs (164 atoms): 3,528 to 5,524 s each on 4 vCPUs (AMD EPYC).", "r²SCAN relaxation, 128 runs (164 atoms): 132 to 892 s each on 16 vCPUs (AMD EPYC, Intel Xeon).", "HSE06 single point, 4 runs (164 atoms): 434 to 742 s each on 16 vCPUs (AMD EPYC, Intel Xeon)."]}